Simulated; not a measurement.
{"formula": "(NH4)2NbCl6", "space_group": "Fm-3m", "property": "relaxed structure and formation energy", "method": {"name": "r²SCAN+rVV10", "program": "dft", "known_error": "On molecular and organic crystals with hydrogen in our tests, none with a Hubbard U, it put 14 formation energies 0.1 eV per atom below their measured enthalpies, and made volumes 5% too small, on average. Its competing phases and elements may have used any of our builds. Put on one zero, their energies agreed within 0.13 meV per atom in nine of ten, but about one magnetic run in fifty ended in another state."}, "notes": ["A learned potential took the relaxation's first steps, and DFT finished it. No distortion of lower symmetry was looked for, except any that an order of spins or orbitals brings, so the crystal may be unstable against one.", "The hull is built from a list of measured and predicted phases of these elements, in the same method. Most of those were relaxed by a learned potential and then loosely by DFT, which in a few left the potential's cell as it was.", "In our tests the cohesive energies of 22 transition metals missed by 0.4 eV per atom on average, and a compound carries its elements' errors in proportion.", "The formation energy leaves out zero-point energy, which matters with so much hydrogen, and in our tests those of compounds rich in N–H bonds lay 0.06 to 0.19 eV per atom below their measured enthalpies.", "The cohesive energy is relative to free atoms, and not to free molecules.", "Our list of phases has no other structure of this formula, so none was compared.", "Without a U, the gap in r²SCAN+rVV10 of a compound with moments on an open d shell can be several times too narrow.", "r²SCAN+rVV10 can choose the wrong magnetic order, or give one to a crystal that really has none."], "caution": "Some of these results are doubtful; see the notes after them.", "values": {"formation_energy_eV_per_atom": -0.99, "energy_above_hull_meV_per_atom": 0, "cohesive_energy_eV_per_atom": 3.52, "band_gap_eV": 0.27, "gap_is_direct": false, "least_direct_gap_eV": 0.47, "density_g_per_cm3": 2.37, "volume_Å3_per_atom": 14.09, "magnetic_order": "ferromagnetic", "kind_of_order_is_decided_in_this_method": true, "net_moment_μB_per_formula_unit": 1.0, "dimensions_of_bonding": 0, "is_polar": false, "nearest_neighbours_Å": {"N–H": 1.03, "Nb–Cl": 2.42}, "neighbours": {"N": "4 H at 1.03 Å", "H": "1 N at 1.03 Å, facing 3 Cl at 2.72 Å (N–H···Cl 131°)", "Nb": "6 Cl at 2.42 Å [NbCl₆ octahedron]", "Cl": "1 Nb at 2.42 Å"}, "lowest_mixture_of_other_formulas": [{"formula": "NH4Cl", "space_group": "P-43m", "share_of_atoms": 0.706, "formation_energy_eV_per_atom": -0.706, "structure_is_from": "the Materials Project"}, {"formula": "NbCl4", "space_group": "C2/m", "share_of_atoms": 0.294, "formation_energy_eV_per_atom": -1.619, "structure_is_from": "the Materials Project"}], "energy_above_that_mixture_meV_per_atom": -16}, "structure": {"cell": {"a": 9.859}, "sites": [["N", "8c", 0.25, 0.25, 0.25], ["H", "32f", 0.3101, 0.3101, 0.3101], ["Nb", "4a", 0, 0, 0], ["Cl", "24e", 0.2453, 0, 0]], "relaxed_in": "r²SCAN+rVV10", "before_relaxation": {"source": "a calculated one, made by putting other elements into a structure from the Materials Project or the Crystallography Open Database and relaxing it with the learned potential PET-OMat", "space_group": "Fm-3m", "cell": {"a": 10.164}, "sites": [["N", "8c", 0.25, 0.25, 0.25], ["H", "32f", 0.3087, 0.3087, 0.3087], ["Nb", "4a", 0, 0, 0], ["Cl", "24e", 0.2401, 0, 0]]}}, "notes_on_the_results": {"notes": ["The strongest bonds, judged by their lengths, form separate NbCl₆ and NH₄ groups, and the shortest contact between those is H–Cl at 2.72 Å. Between atoms other than H it is N–Cl at 3.49 Å.", "The formation energy is relative to N₂ molecules, H₂ molecules, bcc Nb and Cl₂ molecules.", "The relaxed crystal is itself among the listed phases, one from OQMD.", "A distortion to a lower symmetry strains the crystal by up to 1.1% and shifts atoms by up to 0.03 Å, which is averaged out in the structure that is given.", "The band gap is indirect, from a point near k = (0.94, 0.5, 0.06) to Γ. Both edges of the gap belong to the majority spin. The least direct gap within one spin lies at a point near k = (0.58, 0.29, 0.29). Here k is in the reciprocal axes of the conventional cell."]}, "run_times": {"relaxation_and_ground_state": ["r²SCAN+rVV10 single point, 11 runs (17 atoms): from 11 s (4×4×4 k-mesh, spin-polarised) to 28 s (96 k-points, spin-polarised, light settings) on 4 vCPUs (Intel Xeon), summing to 2.8 min.", "r²SCAN+rVV10 single point, 7 runs (spin-polarised): from 6 s (34 atoms, 54 k-points, light settings) to 22 s (34 atoms, 96 k-points) on 16 vCPUs (Intel Xeon), summing to 86 s.", "r²SCAN+rVV10 relaxation, 6 runs (spin-polarised): from 8 s (17 atoms, 7×7×7 k-mesh, 2 steps) to 21 s (34 atoms, 96 k-points, 2 steps) on 16 vCPUs (Intel Xeon), summing to 88 s.", "r²SCAN+rVV10 single point (17 atoms, 4×4×4 k-mesh, spin-polarised, light settings): 45 s on 4 vCPUs (Intel Xeon).", "r²SCAN+rVV10 single point with band energies, 3 runs (17 atoms, 196 k-points, spin-polarised): from 8 s (bands at 11 k-points) to 33 s (bands at 66 k-points) on 16 vCPUs (Intel Xeon), summing to 53 s.", "Together these used 75 vCPU-minutes."]}}